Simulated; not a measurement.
{"material": "amorphous Mg₀.₆Al₀.₄O₁.₂ on GaN", "family": "amorphous insulators on GaN and silicon carbide", "design": {"channel": "GaN", "host": "Mg", "guest": "Al", "share": 0.4, "nitrogen": 0}, "what": "one periodic stack of amorphous Mg₀.₆Al₀.₄O₁.₂ and GaN(0001), with two interfaces", "formula": "Al24Ga120Mg36H18N120O81", "method": "Quenched from the melt with the learned potential PET-MAD, and partly relaxed in r²SCAN with the channel's inner planes held. The barriers use this stack's line-up, HSE06 edges for the channel, and dielectric-dependent PBE0 edges for the vibrating glass. The channel is two mirrored halves, whose backs are capped with hydrogen and face each other across a gap.", "check_against_measurements": {"summary": "Barriers for holes were compared with 18 photoemission values from three groups, mostly of simple oxides on GaN. A change of insulator within one group's values was 0.63 eV off, against 1.03 eV for predicting no change, but among the metal oxides alone it was hardly better than predicting no change. Barriers for electrons failed the same check (1.6 eV off, no better than no change), and oxynitrides, the interface's own dipole and the other properties are unchecked.", "properties": {"barrier for holes": {"bar": "missed, with an error in a change of 0.63 eV, where 0.5 was allowed and predicting no change gives 1.03", "least_change_taken_as_resolved": "0.65 eV"}}, "failed": {"barrier for electrons": "an error in a change of 1.63 eV, against a bar of 0.50 and 1.60 for predicting no change"}}, "known_limit": "Against 12 measured cases on GaN and SiC, ten of this method's conduction edges were within about 0.8 eV, as often high as low. MgO's was about 3 eV too low, and that of an oxide of Al and Ti 1.5 eV too high. So a change in the barrier for electrons between insulators was no better than predicting none.", "caveats": ["By our own rule, a cell is partly crystallised if its cations' strongest Bragg peak is over half a perfect crystal's. Glassy ones have 0.15 to 0.4 of it, and some lie between.", "The hybrid's gaps of these glasses can miss those of real films by about 2 eV either way. Silica's is 9.9 eV against a measured 8.9 (Afanas'ev and Stesmans, 2000), and MgO's barriers on GaN are 2.3 eV for holes and 0.1 for electrons, against a measured 1.2 and 2.8 (Supardan and colleagues, 2019)."], "why_null": "On GaN, this method put the conduction edge about 3 eV too low for MgO, and 1.5 eV too high for an oxide of Al and Ti, so it gives no barrier for electrons for insulators like those.", "against_photoemission": "This very pair wasn't compared. In the check's MgO on GaN, the insulator's conduction edge over the channel's valence edge is 2.91 eV below one group's measured value, and the barrier for holes is 1.12 eV above one group's measured value. This design may miss by another amount.", "quench_ps": 14.1, "partly_crystallised": false, "strongest_bragg_peak_of_the_cations": 0.34, "barriers_ev": {"electrons": null, "holes": 1.997}, "r2scan_gap_at_one_k_point_ev": 2.396, "largest_force_left_ev_angstrom": 0.073, "structure_from_learned_potential": {"lattice_angstrom": [[9.567, 5.524, 0.0], [-9.567, 5.524, 0.0], [0.0, 0.0, 45.92]], "sites_fractional": [["Ga", 0.9993, 0.496, 0.6109], ["Ga", 0.1721, 0.833, 0.6122], ["Ga", 0.004, 0.9986, 0.6113], ["Ga", 0.1716, 0.3332, 0.6107], ["Ga", 0.3351, 0.664, 0.6109], ["Ga", 0.3397, 0.1643, 0.6126], ["Ga", 0.5042, 0.5004, 0.6105], ["Ga", 0.6676, 0.8329, 0.6088], ["Ga", 0.5039, 0.9978, 0.6098], ["Ga", 0.6715, 0.3288, 0.6114], ["Ga", 0.8333, 0.6611, 0.6094], ["Ga", 0.835, 0.163, 0.6112], ["N", 0.1678, 0.6642, 0.5978], ["N", 0.3365, 0.9983, 0.5973], ["N", 0.1729, 0.1658, 0.5977], ["N", 0.3373, 0.4998, 0.5968], ["N", 0.4994, 0.8299, 0.5961], ["N", 0.5047, 0.3322, 0.5981], ["N", 0.6691, 0.6663, 0.5961], ["N", 0.8369, 0.9987, 0.5968], ["N", 0.6699, 0.164, 0.5964], ["N", 0.8341, 0.4952, 0.5961], ["N", 0.0034, 0.8302, 0.5977], ["N", 0.0021, 0.3302, 0.5973], ["Ga", 0.1667, 0.6665, 0.5549], ["Ga", 0.3334, 0.9999, 0.5547], ["Ga", 0.1679, 0.1666, 0.5549], ["Ga", 0.3338, 0.5001, 0.5543], ["Ga", 0.4995, 0.8328, 0.5539], ["Ga", 0.5005, 0.3328, 0.555], ["Ga", 0.6668, 0.6664, 0.5539], ["Ga", 0.8343, 0.0004, 0.5543], ["Ga", 0.6673, 0.1666, 0.5542], ["Ga", 0.8333, 0.499, 0.5541], ["Ga", 0.0008, 0.8331, 0.5548], ["Ga", 0.0002, 0.3329, 0.5546], ["N", 0.0, 0.5, 0.5405], ["N", 0.1667, 0.8333, 0.5405], ["N", 0.0, 0.0, 0.5405], ["N", 0.1667, 0.3333, 0.5405], ["N", 0.3333, 0.6667, 0.5405], ["N", 0.3333, 0.1667, 0.5405], ["N", 0.5, 0.5, 0.5405], ["N", 0.6667, 0.8333, 0.5405], ["N", 0.5, 0.0, 0.5405], ["N", 0.6667, 0.3333, 0.5405], ["N", 0.8333, 0.6667, 0.5405], ["N", 0.8333, 0.1667, 0.5405], ["Ga", 0.0, 0.5, 0.4979], ["Ga", 0.1667, 0.8333, 0.4979], ["Ga", 0.0, 0.0, 0.4979], ["Ga", 0.1667, 0.3333, 0.4979], ["Ga", 0.3333, 0.6667, 0.4979], ["Ga", 0.3333, 0.1667, 0.4979], ["Ga", 0.5, 0.5, 0.4979], ["Ga", 0.6667, 0.8333, 0.4979], ["Ga", 0.5, 0.0, 0.4979], ["Ga", 0.6667, 0.3333, 0.4979], ["Ga", 0.8333, 0.6667, 0.4979], ["Ga", 0.8333, 0.1667, 0.4979], ["N", 0.1667, 0.6667, 0.484], ["N", 0.3333, 1.0, 0.484], ["N", 0.1667, 0.1667, 0.484], ["N", 0.3333, 0.5, 0.484], ["N", 0.5, 0.8333, 0.484], ["N", 0.5, 0.3333, 0.484], ["N", 0.6667, 0.6667, 0.484], ["N", 0.8333, 1.0, 0.484], ["N", 0.6667, 0.1667, 0.484], ["N", 0.8333, 0.5, 0.484], ["N", 0.0, 0.8333, 0.484], ["N", 1.0, 0.3333, 0.484], ["Ga", 0.1667, 0.6667, 0.4413], ["Ga", 0.3333, 1.0, 0.4413], ["Ga", 0.1667, 0.1667, 0.4413], ["Ga", 0.3333, 0.5, 0.4413], ["Ga", 0.5, 0.8333, 0.4413], ["Ga", 0.5, 0.3333, 0.4413], ["Ga", 0.6667, 0.6667, 0.4413], ["Ga", 0.8333, 1.0, 0.4413], ["Ga", 0.6667, 0.1667, 0.4413], ["Ga", 0.8333, 0.5, 0.4413], ["Ga", 0.0, 0.8333, 0.4413], ["Ga", 1.0, 0.3333, 0.4413], ["N", 0.0, 0.5, 0.4274], ["N", 0.1667, 0.8333, 0.4274], ["N", 0.0, 0.0, 0.4274], ["N", 0.1667, 0.3333, 0.4274], ["N", 0.3333, 0.6667, 0.4274], ["N", 0.3333, 0.1667, 0.4274], ["N", 0.5, 0.5, 0.4274], ["N", 0.6667, 0.8333, 0.4274], ["N", 0.5, 0.0, 0.4274], ["N", 0.6667, 0.3333, 0.4274], ["N", 0.8333, 0.6667, 0.4274], ["N", 0.8333, 0.1667, 0.4274], ["Ga", 0.0, 0.5, 0.3848], ["Ga", 0.1667, 0.8333, 0.3848], ["Ga", 0.0, 0.0, 0.3848], ["Ga", 0.1667, 0.3333, 0.3848], ["Ga", 0.3333, 0.6667, 0.3848], ["Ga", 0.3333, 0.1667, 0.3848], ["Ga", 0.5, 0.5, 0.3848], ["Ga", 0.6667, 0.8333, 0.3848], ["Ga", 0.5, 0.0, 0.3848], ["Ga", 0.6667, 0.3333, 0.3848], ["Ga", 0.8333, 0.6667, 0.3848], ["Ga", 0.8333, 0.1667, 0.3848], ["N", 0.1667, 0.6667, 0.3708], ["N", 0.3333, 1.0, 0.3708], ["N", 0.1667, 0.1667, 0.3708], ["N", 0.3333, 0.5, 0.3708], ["N", 0.5, 0.8333, 0.3708], ["N", 0.5, 0.3333, 0.3708], ["N", 0.6667, 0.6667, 0.3708], ["N", 0.8333, 1.0, 0.3708], ["N", 0.6667, 0.1667, 0.3708], ["N", 0.8333, 0.5, 0.3708], ["N", 0.0, 0.8333, 0.3708], ["N", 1.0, 0.3333, 0.3708], ["H", 0.3333, 1.0, 0.3486], ["H", 0.1667, 0.1667, 0.3486], ["H", 0.3333, 0.5, 0.3486], ["H", 0.5, 0.8333, 0.3486], ["H", 0.6667, 0.6667, 0.3486], ["H", 0.6667, 0.1667, 0.3486], ["H", 0.8333, 0.5, 0.3486], ["H", 0.0, 0.8333, 0.3486], ["H", 1.0, 0.3333, 0.3486], ["Ga", 0.0065, 0.5071, 0.0006], ["Ga", 0.1673, 0.8366, 0.0012], ["Ga", 0.0019, 0.0045, 0.0004], ["Ga", 0.1703, 0.341, 0.9998], ["Ga", 0.333, 0.6724, 0.0006], ["Ga", 0.3411, 0.1687, 0.0009], ["Ga", 0.4994, 0.5016, 0.9998], ["Ga", 0.6669, 0.8379, 0.9982], ["Ga", 0.5045, 0.0083, 0.0004], ["Ga", 0.6728, 0.3428, 0.0013], ["Ga", 0.8343, 0.6725, 0.9991], ["Ga", 0.8406, 0.1728, 0.0017], ["N", 0.1692, 0.6728, 0.015], ["N", 0.3357, 0.0007, 0.0146], ["N", 0.1718, 0.1725, 0.0128], ["N", 0.3354, 0.5061, 0.014], ["N", 0.5019, 0.8392, 0.0133], ["N", 0.5046, 0.3392, 0.0149], ["N", 0.6668, 0.6709, 0.0128], ["N", 0.8335, 0.0012, 0.014], ["N", 0.6711, 0.1731, 0.0141], ["N", 0.8395, 0.509, 0.0138], ["N", 0.0007, 0.8369, 0.0142], ["N", 0.0055, 0.3393, 0.015], ["Ga", 0.1672, 0.6674, 0.057], ["Ga", 0.3337, 0.9999, 0.0569], ["Ga", 0.1674, 0.1677, 0.0561], ["Ga", 0.3336, 0.5006, 0.0565], ["Ga", 0.5006, 0.834, 0.0562], ["Ga", 0.5007, 0.3344, 0.0569], ["Ga", 0.6668, 0.6674, 0.0559], ["Ga", 0.8329, 0.9994, 0.0565], ["Ga", 0.6671, 0.1674, 0.0567], ["Ga", 0.8345, 0.5016, 0.0565], ["Ga", 0.9998, 0.8334, 0.0566], ["Ga", 0.0011, 0.3343, 0.057], ["N", 0.0, 0.5, 0.0705], ["N", 0.1667, 0.8333, 0.0705], ["N", 0.0, 0.0, 0.0705], ["N", 0.1667, 0.3333, 0.0705], ["N", 0.3333, 0.6667, 0.0705], ["N", 0.3333, 0.1667, 0.0705], ["N", 0.5, 0.5, 0.0705], ["N", 0.6667, 0.8333, 0.0705], ["N", 0.5, 0.0, 0.0705], ["N", 0.6667, 0.3333, 0.0705], ["N", 0.8333, 0.6667, 0.0705], ["N", 0.8333, 0.1667, 0.0705], ["Ga", 0.0, 0.5, 0.1131], ["Ga", 0.1667, 0.8333, 0.1131], ["Ga", 0.0, 0.0, 0.1131], ["Ga", 0.1667, 0.3333, 0.1131], ["Ga", 0.3333, 0.6667, 0.1131], ["Ga", 0.3333, 0.1667, 0.1131], ["Ga", 0.5, 0.5, 0.1131], ["Ga", 0.6667, 0.8333, 0.1131], ["Ga", 0.5, 0.0, 0.1131], ["Ga", 0.6667, 0.3333, 0.1131], ["Ga", 0.8333, 0.6667, 0.1131], ["Ga", 0.8333, 0.1667, 0.1131], ["N", 0.1667, 0.6667, 0.1271], ["N", 0.3333, 1.0, 0.1271], ["N", 0.1667, 0.1667, 0.1271], ["N", 0.3333, 0.5, 0.1271], ["N", 0.5, 0.8333, 0.1271], ["N", 0.5, 0.3333, 0.1271], ["N", 0.6667, 0.6667, 0.1271], ["N", 0.8333, 1.0, 0.1271], ["N", 0.6667, 0.1667, 0.1271], ["N", 0.8333, 0.5, 0.1271], ["N", 0.0, 0.8333, 0.1271], ["N", 1.0, 0.3333, 0.1271], ["Ga", 0.1667, 0.6667, 0.1697], ["Ga", 0.3333, 1.0, 0.1697], ["Ga", 0.1667, 0.1667, 0.1697], ["Ga", 0.3333, 0.5, 0.1697], ["Ga", 0.5, 0.8333, 0.1697], ["Ga", 0.5, 0.3333, 0.1697], ["Ga", 0.6667, 0.6667, 0.1697], ["Ga", 0.8333, 1.0, 0.1697], ["Ga", 0.6667, 0.1667, 0.1697], ["Ga", 0.8333, 0.5, 0.1697], ["Ga", 0.0, 0.8333, 0.1697], ["Ga", 1.0, 0.3333, 0.1697], ["N", 0.0, 0.5, 0.1836], ["N", 0.1667, 0.8333, 0.1836], ["N", 0.0, 0.0, 0.1836], ["N", 0.1667, 0.3333, 0.1836], ["N", 0.3333, 0.6667, 0.1836], ["N", 0.3333, 0.1667, 0.1836], ["N", 0.5, 0.5, 0.1836], ["N", 0.6667, 0.8333, 0.1836], ["N", 0.5, 0.0, 0.1836], ["N", 0.6667, 0.3333, 0.1836], ["N", 0.8333, 0.6667, 0.1836], ["N", 0.8333, 0.1667, 0.1836], ["Ga", 0.0, 0.5, 0.2262], ["Ga", 0.1667, 0.8333, 0.2262], ["Ga", 0.0, 0.0, 0.2262], ["Ga", 0.1667, 0.3333, 0.2262], ["Ga", 0.3333, 0.6667, 0.2262], ["Ga", 0.3333, 0.1667, 0.2262], ["Ga", 0.5, 0.5, 0.2262], ["Ga", 0.6667, 0.8333, 0.2262], ["Ga", 0.5, 0.0, 0.2262], ["Ga", 0.6667, 0.3333, 0.2262], ["Ga", 0.8333, 0.6667, 0.2262], ["Ga", 0.8333, 0.1667, 0.2262], ["N", 0.1667, 0.6667, 0.2402], ["N", 0.3333, 1.0, 0.2402], ["N", 0.1667, 0.1667, 0.2402], ["N", 0.3333, 0.5, 0.2402], ["N", 0.5, 0.8333, 0.2402], ["N", 0.5, 0.3333, 0.2402], ["N", 0.6667, 0.6667, 0.2402], ["N", 0.8333, 1.0, 0.2402], ["N", 0.6667, 0.1667, 0.2402], ["N", 0.8333, 0.5, 0.2402], ["N", 0.0, 0.8333, 0.2402], ["N", 1.0, 0.3333, 0.2402], ["H", 0.3333, 1.0, 0.2624], ["H", 0.1667, 0.1667, 0.2624], ["H", 0.3333, 0.5, 0.2624], ["H", 0.5, 0.8333, 0.2624], ["H", 0.6667, 0.6667, 0.2624], ["H", 0.6667, 0.1667, 0.2624], ["H", 0.8333, 0.5, 0.2624], ["H", 0.0, 0.8333, 0.2624], ["H", 1.0, 0.3333, 0.2624], ["O", 0.6524, 0.8223, 0.6493], ["Mg", 0.2029, 0.3503, 0.7279], ["Mg", 0.5504, 0.7985, 0.8375], ["Al", 0.0143, 0.4399, 0.8789], ["O", 0.9756, 0.8272, 0.8467], ["O", 0.3572, 0.8839, 0.8998], ["O", 0.2904, 0.5816, 0.9103], ["O", 0.8502, 0.0298, 0.9123], ["Al", 0.8393, 0.8214, 0.7648], ["Al", 0.8283, 0.4948, 0.6696], ["O", 0.9843, 0.4912, 0.6513], ["O", 0.2087, 0.0252, 0.804], ["O", 0.7593, 0.2612, 0.8057], ["O", 0.6862, 0.4663, 0.6958], ["Mg", 0.3335, 0.3047, 0.9424], ["Al", 0.3258, 0.4979, 0.6745], ["O", 0.4756, 0.1806, 0.8635], ["O", 0.9798, 0.8345, 0.7425], ["O", 0.3184, 0.6748, 0.9598], ["Mg", 0.3526, 0.2347, 0.886], ["O", 0.1934, 0.0048, 0.6955], ["O", 0.6883, 0.3554, 0.9605], ["Mg", 0.4955, 0.3458, 0.6755], ["O", 0.6913, 0.6565, 0.7465], ["Mg", 0.1632, 0.6588, 0.6732], ["Mg", 0.691, 0.0337, 0.9423], ["Al", 0.2857, 0.684, 0.7635], ["O", 0.6841, 0.1952, 0.9168], ["O", 0.6461, 0.8428, 0.9575], ["Al", 0.2795, 0.7099, 0.8867], ["O", 0.6139, 0.6594, 0.9132], ["O", 0.1194, 0.1179, 0.8514], ["Al", 0.4, 0.5364, 0.7873], ["O", 0.9566, 0.9943, 0.7945], ["Mg", 0.3257, 0.2014, 0.7812], ["O", 0.7083, 0.4765, 0.825], ["Al", 0.4438, 0.0009, 0.8671], ["O", 0.2726, 0.585, 0.7972], ["O", 0.7502, 0.5426, 0.8902], ["O", 0.8119, 0.7923, 0.6891], ["O", 0.857, 0.18, 0.9619], ["Mg", 0.8231, 0.6607, 0.7167], ["O", 0.658, 0.9887, 0.6954], ["O", 0.1793, 0.3547, 0.9582], ["Mg", 0.0056, 0.4778, 0.7197], ["O", 0.3312, 0.3565, 0.6952], ["Al", 0.541, 0.204, 0.943], ["Mg", 0.4762, 0.6561, 0.9406], ["O", 0.3455, 0.5305, 0.7502], ["Mg", 0.7967, 0.6932, 0.8285], ["O", 0.842, 0.696, 0.9581], ["Mg", 0.0169, 0.1718, 0.938], ["O", 0.0951, 0.2843, 0.8059], ["O", 0.4541, 0.4329, 0.8679], ["O", 0.6906, 0.3161, 0.652], ["O", 0.991, 0.2728, 0.7546], ["Al", 0.6358, 0.2097, 0.7768], ["Mg", 0.6693, 0.3049, 0.7196], ["Al", 0.0121, 0.8449, 0.9473], ["O", 0.1021, 0.5881, 0.7538], ["O", 0.01, 0.3778, 0.9146], ["O", 0.3393, 0.6653, 0.6521], ["O", 0.6726, 0.3655, 0.7591], ["Mg", 0.9585, 0.7078, 0.8811], ["Mg", 0.178, 0.1677, 0.673], ["O", 0.0056, 0.5363, 0.8148], ["Mg", 0.8343, 0.1313, 0.7285], ["Mg", 0.508, 0.3519, 0.8327], ["Al", 0.6047, 0.8676, 0.7751], ["Al", 0.6205, 0.5883, 0.8794], ["Al", 0.6734, 0.1481, 0.6708], ["O", 0.1809, 0.3453, 0.6508], ["O", 0.9993, 0.9918, 0.9601], ["O", 0.4878, 0.4948, 0.9595], ["Al", 0.6597, 0.6761, 0.6678], ["O", 0.0952, 0.63, 0.8797], ["O", 0.8342, 0.297, 0.7014], ["O", 0.465, 0.8174, 0.7479], ["O", 0.5227, 0.1331, 0.6971], ["O", 0.1599, 0.8414, 0.9601], ["O", 0.5094, 0.3089, 0.9167], ["Al", 0.057, 0.2346, 0.8421], ["O", 0.8835, 0.1369, 0.8513], ["O", 0.556, 0.7, 0.7921], ["O", 0.5101, 0.5128, 0.6513], ["O", 0.6581, 0.7088, 0.8517], ["O", 0.5907, 0.9452, 0.8061], ["O", 0.3252, 0.8991, 0.8394], ["Al", 0.5009, 0.8262, 0.6709], ["Al", 0.0584, 0.9788, 0.8244], ["Al", 0.3308, 0.9678, 0.8045], ["O", 0.8421, 0.3681, 0.8639], ["O", 0.4376, 0.4009, 0.7966], ["O", 0.0233, 0.5029, 0.9611], ["Mg", 0.6732, 0.5228, 0.7782], ["O", 0.1888, 0.1908, 0.9113], ["O", 0.1648, 0.4827, 0.6963], ["Mg", 0.8424, 0.9837, 0.6748], ["O", 0.6029, 0.0039, 0.8635], ["Mg", 0.5279, 0.6623, 0.7316], ["O", 0.1784, 0.1825, 0.7546], ["O", 0.3563, 0.1597, 0.6532], ["Mg", 0.7238, 0.0981, 0.8283], ["O", 0.7624, 0.9297, 0.7553], ["O", 0.4632, 0.1336, 0.7908], ["O", 0.6392, 0.1063, 0.7471], ["O", 0.187, 0.8396, 0.6531], ["Mg", 0.0246, 0.028, 0.8892], ["O", 0.8277, 0.1539, 0.652], ["O", 0.9673, 0.6171, 0.6964], ["Mg", 0.6618, 0.3261, 0.8868], ["Mg", 0.0412, 0.7256, 0.7718], ["Mg", 0.7764, 0.1193, 0.8857], ["O", 0.3767, 0.8643, 0.6951], ["Mg", 0.66, 0.5174, 0.9363], ["O", 0.8061, 0.6305, 0.6491], ["Al", 0.0361, 0.165, 0.777], ["O", 0.0093, 0.9996, 0.651], ["O", 0.5023, 0.6694, 0.6904], ["O", 0.1268, 0.3942, 0.8608], ["Al", 0.3361, 0.0003, 0.6765], ["Mg", 0.0149, 0.8409, 0.6727], ["O", 0.5119, 0.0273, 0.9584], ["O", 0.3814, 0.1765, 0.9621], ["Mg", 0.0627, 0.4329, 0.7863], ["O", 0.9981, 0.1284, 0.7025], ["Al", 0.8338, 0.4194, 0.8264], ["Al", 0.5223, 0.9783, 0.7202], ["Mg", 0.7818, 0.8351, 0.928], ["Mg", 0.0003, 0.3205, 0.6714], ["Mg", 0.3195, 0.4993, 0.8717], ["Al", 0.1586, 0.4956, 0.9405], ["O", 0.3591, 0.6829, 0.8561], ["O", 0.5213, 0.9938, 0.65], ["O", 0.25, 0.8088, 0.7843], ["O", 0.9749, 0.8477, 0.9102], ["Mg", 0.2131, 0.6824, 0.8259], ["Mg", 0.855, 0.3408, 0.9427], ["Mg", 0.3328, 0.8622, 0.9433], ["Mg", 0.0857, 0.024, 0.7262], ["O", 0.858, 0.7028, 0.7893]]}, "structure_after_r2scan": {"lattice_angstrom": [[9.567, 5.524, 0.0], [-9.567, 5.524, 0.0], [0.0, 0.0, 45.92]], "sites_fractional": [["Ga", 0.9953, 0.4888, 0.6109], ["Ga", 0.1689, 0.8278, 0.6118], ["Ga", 0.9999, 0.9938, 0.6106], ["Ga", 0.1682, 0.3283, 0.6106], ["Ga", 0.3303, 0.6582, 0.6115], ["Ga", 0.3361, 0.1591, 0.6122], ["Ga", 0.5045, 0.4971, 0.6109], ["Ga", 0.6623, 0.827, 0.6095], ["Ga", 0.4994, 0.9925, 0.6101], ["Ga", 0.6684, 0.3221, 0.6109], ["Ga", 0.8361, 0.6561, 0.6099], ["Ga", 0.8302, 0.1569, 0.6113], ["N", 0.164, 0.6583, 0.5978], ["N", 0.3335, 0.9939, 0.597], ["N", 0.1699, 0.1616, 0.5975], ["N", 0.3362, 0.4958, 0.5973], ["N", 0.4949, 0.8243, 0.5965], ["N", 0.502, 0.328, 0.5982], ["N", 0.6704, 0.6634, 0.5971], ["N", 0.8315, 0.9923, 0.5969], ["N", 0.6657, 0.1568, 0.5962], ["N", 0.8309, 0.4882, 0.5957], ["N", 0.0023, 0.8275, 0.5971], ["N", 0.9985, 0.3236, 0.5971], ["Ga", 0.1662, 0.6658, 0.555], ["Ga", 0.3331, 0.9994, 0.5546], ["Ga", 0.1675, 0.1662, 0.5549], ["Ga", 0.3338, 0.4999, 0.5547], ["Ga", 0.4989, 0.8322, 0.5542], ["Ga", 0.5003, 0.3325, 0.5551], ["Ga", 0.6674, 0.6664, 0.5545], ["Ga", 0.8333, 0.9995, 0.5545], ["Ga", 0.6668, 0.1657, 0.5542], ["Ga", 0.833, 0.4983, 0.554], ["Ga", 0.0007, 0.8327, 0.5547], ["Ga", 0.9996, 0.332, 0.5547], ["N", 0.0, 0.5, 0.5405], ["N", 0.1667, 0.8333, 0.5405], ["N", 0.0, 0.0, 0.5405], ["N", 0.1667, 0.3333, 0.5405], ["N", 0.3333, 0.6667, 0.5405], ["N", 0.3333, 0.1667, 0.5405], ["N", 0.5, 0.5, 0.5405], ["N", 0.6667, 0.8333, 0.5405], ["N", 0.5, 0.0, 0.5405], ["N", 0.6667, 0.3333, 0.5405], ["N", 0.8333, 0.6667, 0.5405], ["N", 0.8333, 0.1667, 0.5405], ["Ga", 0.0, 0.5, 0.4979], ["Ga", 0.1667, 0.8333, 0.4979], ["Ga", 0.0, 0.0, 0.4979], ["Ga", 0.1667, 0.3333, 0.4979], ["Ga", 0.3333, 0.6667, 0.4979], ["Ga", 0.3333, 0.1667, 0.4979], ["Ga", 0.5, 0.5, 0.4979], ["Ga", 0.6667, 0.8333, 0.4979], ["Ga", 0.5, 0.0, 0.4979], ["Ga", 0.6667, 0.3333, 0.4979], ["Ga", 0.8333, 0.6667, 0.4979], ["Ga", 0.8333, 0.1667, 0.4979], ["N", 0.1667, 0.6667, 0.484], ["N", 0.3333, 1.0, 0.484], ["N", 0.1667, 0.1667, 0.484], ["N", 0.3333, 0.5, 0.484], ["N", 0.5, 0.8333, 0.484], ["N", 0.5, 0.3333, 0.484], ["N", 0.6667, 0.6667, 0.484], ["N", 0.8333, 1.0, 0.484], ["N", 0.6667, 0.1667, 0.484], ["N", 0.8333, 0.5, 0.484], ["N", 0.0, 0.8333, 0.484], ["N", 1.0, 0.3333, 0.484], ["Ga", 0.1667, 0.6667, 0.4413], ["Ga", 0.3333, 1.0, 0.4413], ["Ga", 0.1667, 0.1667, 0.4413], ["Ga", 0.3333, 0.5, 0.4413], ["Ga", 0.5, 0.8333, 0.4413], ["Ga", 0.5, 0.3333, 0.4413], ["Ga", 0.6667, 0.6667, 0.4413], ["Ga", 0.8333, 1.0, 0.4413], ["Ga", 0.6667, 0.1667, 0.4413], ["Ga", 0.8333, 0.5, 0.4413], ["Ga", 0.0, 0.8333, 0.4413], ["Ga", 1.0, 0.3333, 0.4413], ["N", 0.0, 0.5, 0.4274], ["N", 0.1667, 0.8333, 0.4274], ["N", 0.0, 0.0, 0.4274], ["N", 0.1667, 0.3333, 0.4274], ["N", 0.3333, 0.6667, 0.4274], ["N", 0.3333, 0.1667, 0.4274], ["N", 0.5, 0.5, 0.4274], ["N", 0.6667, 0.8333, 0.4274], ["N", 0.5, 0.0, 0.4274], ["N", 0.6667, 0.3333, 0.4274], ["N", 0.8333, 0.6667, 0.4274], ["N", 0.8333, 0.1667, 0.4274], ["Ga", 0.0, 0.5, 0.3848], ["Ga", 0.1667, 0.8333, 0.3848], ["Ga", 0.0, 0.0, 0.3848], ["Ga", 0.1667, 0.3333, 0.3848], ["Ga", 0.3333, 0.6667, 0.3848], ["Ga", 0.3333, 0.1667, 0.3848], ["Ga", 0.5, 0.5, 0.3848], ["Ga", 0.6667, 0.8333, 0.3848], ["Ga", 0.5, 0.0, 0.3848], ["Ga", 0.6667, 0.3333, 0.3848], ["Ga", 0.8333, 0.6667, 0.3848], ["Ga", 0.8333, 0.1667, 0.3848], ["N", 0.1667, 0.6667, 0.3708], ["N", 0.3333, 1.0, 0.3708], ["N", 0.1667, 0.1667, 0.3708], ["N", 0.3333, 0.5, 0.3708], ["N", 0.5, 0.8333, 0.3708], ["N", 0.5, 0.3333, 0.3708], ["N", 0.6667, 0.6667, 0.3708], ["N", 0.8333, 1.0, 0.3708], ["N", 0.6667, 0.1667, 0.3708], ["N", 0.8333, 0.5, 0.3708], ["N", 0.0, 0.8333, 0.3708], ["N", 1.0, 0.3333, 0.3708], ["H", 0.3333, 1.0, 0.3486], ["H", 0.1667, 0.1667, 0.3486], ["H", 0.3333, 0.5, 0.3486], ["H", 0.5, 0.8333, 0.3486], ["H", 0.6667, 0.6667, 0.3486], ["H", 0.6667, 0.1667, 0.3486], ["H", 0.8333, 0.5, 0.3486], ["H", 0.0, 0.8333, 0.3486], ["H", 1.0, 0.3333, 0.3486], ["Ga", 0.0035, 0.5092, 0.0007], ["Ga", 0.1634, 0.8384, 0.0007], ["Ga", 0.9993, 0.0072, 0.0002], ["Ga", 0.168, 0.3441, 0.9998], ["Ga", 0.3308, 0.6753, 0.0007], ["Ga", 0.3383, 0.1705, 0.0005], ["Ga", 0.4968, 0.504, 0.9997], ["Ga", 0.6649, 0.8409, 0.9977], ["Ga", 0.5023, 0.0104, 1.0], ["Ga", 0.6698, 0.345, 0.0011], ["Ga", 0.8318, 0.6747, 0.9986], ["Ga", 0.8373, 0.1752, 0.0014], ["N", 0.1666, 0.6752, 0.015], ["N", 0.333, 0.0022, 0.0143], ["N", 0.1698, 0.175, 0.0127], ["N", 0.3334, 0.5088, 0.0141], ["N", 0.5006, 0.8419, 0.0134], ["N", 0.5019, 0.3412, 0.0148], ["N", 0.6649, 0.6735, 0.0127], ["N", 0.8314, 0.0039, 0.0139], ["N", 0.6683, 0.1754, 0.014], ["N", 0.8367, 0.5111, 0.0137], ["N", 0.998, 0.8392, 0.014], ["N", 0.0029, 0.3413, 0.015], ["Ga", 0.1667, 0.6677, 0.0569], ["Ga", 0.3334, 0.9999, 0.0566], ["Ga", 0.1672, 0.168, 0.0559], ["Ga", 0.3334, 0.5009, 0.0564], ["Ga", 0.5005, 0.8345, 0.0561], ["Ga", 0.5004, 0.3346, 0.0567], ["Ga", 0.6666, 0.6678, 0.0557], ["Ga", 0.8325, 0.9996, 0.0563], ["Ga", 0.6667, 0.1676, 0.0566], ["Ga", 0.8341, 0.502, 0.0563], ["Ga", 0.9994, 0.8335, 0.0564], ["Ga", 0.0008, 0.3344, 0.0569], ["N", 0.0, 0.5, 0.0705], ["N", 0.1667, 0.8333, 0.0705], ["N", 0.0, 0.0, 0.0705], ["N", 0.1667, 0.3333, 0.0705], ["N", 0.3333, 0.6667, 0.0705], ["N", 0.3333, 0.1667, 0.0705], ["N", 0.5, 0.5, 0.0705], ["N", 0.6667, 0.8333, 0.0705], ["N", 0.5, 0.0, 0.0705], ["N", 0.6667, 0.3333, 0.0705], ["N", 0.8333, 0.6667, 0.0705], ["N", 0.8333, 0.1667, 0.0705], ["Ga", 0.0, 0.5, 0.1131], ["Ga", 0.1667, 0.8333, 0.1131], ["Ga", 0.0, 0.0, 0.1131], ["Ga", 0.1667, 0.3333, 0.1131], ["Ga", 0.3333, 0.6667, 0.1131], ["Ga", 0.3333, 0.1667, 0.1131], ["Ga", 0.5, 0.5, 0.1131], ["Ga", 0.6667, 0.8333, 0.1131], ["Ga", 0.5, 0.0, 0.1131], ["Ga", 0.6667, 0.3333, 0.1131], ["Ga", 0.8333, 0.6667, 0.1131], ["Ga", 0.8333, 0.1667, 0.1131], ["N", 0.1667, 0.6667, 0.1271], ["N", 0.3333, 1.0, 0.1271], ["N", 0.1667, 0.1667, 0.1271], ["N", 0.3333, 0.5, 0.1271], ["N", 0.5, 0.8333, 0.1271], ["N", 0.5, 0.3333, 0.1271], ["N", 0.6667, 0.6667, 0.1271], ["N", 0.8333, 1.0, 0.1271], ["N", 0.6667, 0.1667, 0.1271], ["N", 0.8333, 0.5, 0.1271], ["N", 0.0, 0.8333, 0.1271], ["N", 1.0, 0.3333, 0.1271], ["Ga", 0.1667, 0.6667, 0.1697], ["Ga", 0.3333, 1.0, 0.1697], ["Ga", 0.1667, 0.1667, 0.1697], ["Ga", 0.3333, 0.5, 0.1697], ["Ga", 0.5, 0.8333, 0.1697], ["Ga", 0.5, 0.3333, 0.1697], ["Ga", 0.6667, 0.6667, 0.1697], ["Ga", 0.8333, 1.0, 0.1697], ["Ga", 0.6667, 0.1667, 0.1697], ["Ga", 0.8333, 0.5, 0.1697], ["Ga", 0.0, 0.8333, 0.1697], ["Ga", 1.0, 0.3333, 0.1697], ["N", 0.0, 0.5, 0.1836], ["N", 0.1667, 0.8333, 0.1836], ["N", 0.0, 0.0, 0.1836], ["N", 0.1667, 0.3333, 0.1836], ["N", 0.3333, 0.6667, 0.1836], ["N", 0.3333, 0.1667, 0.1836], ["N", 0.5, 0.5, 0.1836], ["N", 0.6667, 0.8333, 0.1836], ["N", 0.5, 0.0, 0.1836], ["N", 0.6667, 0.3333, 0.1836], ["N", 0.8333, 0.6667, 0.1836], ["N", 0.8333, 0.1667, 0.1836], ["Ga", 0.0, 0.5, 0.2262], ["Ga", 0.1667, 0.8333, 0.2262], ["Ga", 0.0, 0.0, 0.2262], ["Ga", 0.1667, 0.3333, 0.2262], ["Ga", 0.3333, 0.6667, 0.2262], ["Ga", 0.3333, 0.1667, 0.2262], ["Ga", 0.5, 0.5, 0.2262], ["Ga", 0.6667, 0.8333, 0.2262], ["Ga", 0.5, 0.0, 0.2262], ["Ga", 0.6667, 0.3333, 0.2262], ["Ga", 0.8333, 0.6667, 0.2262], ["Ga", 0.8333, 0.1667, 0.2262], ["N", 0.1667, 0.6667, 0.2402], ["N", 0.3333, 1.0, 0.2402], ["N", 0.1667, 0.1667, 0.2402], ["N", 0.3333, 0.5, 0.2402], ["N", 0.5, 0.8333, 0.2402], ["N", 0.5, 0.3333, 0.2402], ["N", 0.6667, 0.6667, 0.2402], ["N", 0.8333, 1.0, 0.2402], ["N", 0.6667, 0.1667, 0.2402], ["N", 0.8333, 0.5, 0.2402], ["N", 0.0, 0.8333, 0.2402], ["N", 1.0, 0.3333, 0.2402], ["H", 0.3333, 1.0, 0.2624], ["H", 0.1667, 0.1667, 0.2624], ["H", 0.3333, 0.5, 0.2624], ["H", 0.5, 0.8333, 0.2624], ["H", 0.6667, 0.6667, 0.2624], ["H", 0.6667, 0.1667, 0.2624], ["H", 0.8333, 0.5, 0.2624], ["H", 0.0, 0.8333, 0.2624], ["H", 1.0, 0.3333, 0.2624], ["O", 0.63, 0.814, 0.6501], ["Mg", 0.1772, 0.317, 0.7259], ["Mg", 0.5471, 0.817, 0.8446], ["Al", 0.005, 0.4413, 0.8789], ["O", 0.9602, 0.8302, 0.8455], ["O", 0.3418, 0.887, 0.9001], ["O", 0.2796, 0.5874, 0.9107], ["O", 0.8393, 0.0381, 0.9117], ["Al", 0.7953, 0.7754, 0.7572], ["Al", 0.8298, 0.4772, 0.6686], ["O", 0.9818, 0.4691, 0.651], ["O", 0.1885, 0.0289, 0.8043], ["O", 0.7521, 0.2388, 0.8058], ["O", 0.6834, 0.4466, 0.6938], ["Mg", 0.3277, 0.3093, 0.942], ["Al", 0.303, 0.4831, 0.6758], ["O", 0.4658, 0.1814, 0.8635], ["O", 0.9552, 0.8119, 0.7399], ["O", 0.314, 0.6803, 0.9603], ["Mg", 0.3355, 0.2328, 0.8853], ["O", 0.1803, 0.9929, 0.6946], ["O", 0.6812, 0.36, 0.9605], ["Mg", 0.4908, 0.3374, 0.6751], ["O", 0.6727, 0.6141, 0.7401], ["Mg", 0.1475, 0.6446, 0.6736], ["Mg", 0.6864, 0.0403, 0.9407], ["Al", 0.2667, 0.7023, 0.7658], ["O", 0.6742, 0.2016, 0.9166], ["O", 0.6418, 0.848, 0.9572], ["Al", 0.2663, 0.7137, 0.8872], ["O", 0.6049, 0.6643, 0.9124], ["O", 0.13, 0.1319, 0.853], ["Al", 0.369, 0.5107, 0.7862], ["O", 0.9422, 0.0369, 0.8027], ["Mg", 0.317, 0.197, 0.7804], ["O", 0.6972, 0.462, 0.8245], ["Al", 0.4359, 0.0031, 0.8673], ["O", 0.2714, 0.5979, 0.7957], ["O", 0.7423, 0.5474, 0.8891], ["O", 0.7942, 0.7738, 0.6864], ["O", 0.8494, 0.1851, 0.9618], ["Mg", 0.8141, 0.6354, 0.7119], ["O", 0.6403, 0.9749, 0.6958], ["O", 0.1737, 0.3606, 0.9586], ["Mg", 0.998, 0.4603, 0.7214], ["O", 0.324, 0.3462, 0.6941], ["Al", 0.535, 0.2092, 0.9424], ["Mg", 0.471, 0.6623, 0.9409], ["O", 0.3107, 0.4702, 0.7503], ["Mg", 0.7828, 0.6871, 0.8276], ["O", 0.8367, 0.7001, 0.9577], ["Mg", 0.009, 0.1795, 0.9384], ["O", 0.1218, 0.3093, 0.8053], ["O", 0.4439, 0.4343, 0.8682], ["O", 0.6885, 0.3032, 0.6508], ["O", 0.9792, 0.267, 0.7552], ["Al", 0.6223, 0.193, 0.7781], ["Mg", 0.6597, 0.2919, 0.7204], ["Al", 0.0048, 0.8513, 0.9466], ["O", 0.0903, 0.5875, 0.7541], ["O", 0.0036, 0.3832, 0.9148], ["O", 0.3261, 0.6532, 0.6529], ["O", 0.6565, 0.3475, 0.7602], ["Mg", 0.9479, 0.7148, 0.8807], ["Mg", 0.1723, 0.1551, 0.672], ["O", 0.9912, 0.522, 0.8152], ["Mg", 0.8195, 0.1163, 0.7294], ["Mg", 0.4966, 0.3476, 0.8338], ["Al", 0.5852, 0.8408, 0.7737], ["Al", 0.6102, 0.5895, 0.879], ["Al", 0.6653, 0.1385, 0.6716], ["O", 0.1725, 0.3344, 0.6507], ["O", 0.9929, 0.9971, 0.96], ["O", 0.4828, 0.5003, 0.9595], ["Al", 0.6264, 0.673, 0.6709], ["O", 0.0826, 0.6317, 0.8787], ["O", 0.819, 0.2759, 0.7009], ["O", 0.4383, 0.8194, 0.7502], ["O", 0.5099, 0.1224, 0.6978], ["O", 0.152, 0.8455, 0.9597], ["O", 0.5001, 0.314, 0.9164], ["Al", 0.0678, 0.2478, 0.8416], ["O", 0.8948, 0.1427, 0.8524], ["O", 0.5345, 0.6625, 0.7791], ["O", 0.5209, 0.5111, 0.6515], ["O", 0.6432, 0.7047, 0.8503], ["O", 0.6036, 0.9171, 0.8071], ["O", 0.314, 0.9005, 0.8399], ["Al", 0.4833, 0.8212, 0.6719], ["Al", 0.0457, 0.9902, 0.8264], ["Al", 0.3046, 0.9656, 0.8061], ["O", 0.8301, 0.3578, 0.8647], ["O", 0.4265, 0.3895, 0.7974], ["O", 0.0163, 0.5074, 0.9612], ["Mg", 0.6461, 0.5015, 0.7782], ["O", 0.1782, 0.1987, 0.9119], ["O", 0.1497, 0.4627, 0.697], ["Mg", 0.8325, 0.9743, 0.674], ["O", 0.5883, 0.9928, 0.866], ["Mg", 0.4917, 0.6006, 0.7334], ["O", 0.1587, 0.1604, 0.7544], ["O", 0.3486, 0.1513, 0.6528], ["Mg", 0.7791, 0.0762, 0.8179], ["O", 0.7451, 0.9046, 0.7537], ["O", 0.4458, 0.1167, 0.7902], ["O", 0.6311, 0.095, 0.7476], ["O", 0.1824, 0.8319, 0.6526], ["Mg", 0.011, 0.0436, 0.8894], ["O", 0.8157, 0.1369, 0.6519], ["O", 0.9621, 0.5919, 0.6971], ["Mg", 0.6512, 0.3294, 0.8866], ["Mg", 0.0134, 0.7154, 0.7715], ["Mg", 0.7672, 0.1313, 0.8826], ["O", 0.3623, 0.8544, 0.6955], ["Mg", 0.6525, 0.522, 0.9361], ["O", 0.8567, 0.6332, 0.6485], ["Al", 0.041, 0.1769, 0.7782], ["O", 0.9996, 0.9915, 0.6503], ["O", 0.4791, 0.6539, 0.6927], ["O", 0.1236, 0.4043, 0.8605], ["Al", 0.326, 0.99, 0.6761], ["Mg", 0.0012, 0.825, 0.6687], ["O", 0.5072, 0.0319, 0.9583], ["O", 0.3755, 0.1803, 0.9618], ["Mg", 0.0617, 0.4386, 0.7856], ["O", 0.9896, 0.122, 0.7023], ["Al", 0.8191, 0.3993, 0.8264], ["Al", 0.5072, 0.9695, 0.7212], ["Mg", 0.7739, 0.8418, 0.9269], ["Mg", 0.9879, 0.3017, 0.6717], ["Mg", 0.3139, 0.5061, 0.8732], ["Al", 0.1511, 0.4996, 0.9408], ["O", 0.3483, 0.6862, 0.857], ["O", 0.5062, 0.9865, 0.6505], ["O", 0.216, 0.8071, 0.7863], ["O", 0.9645, 0.8565, 0.9096], ["Mg", 0.1978, 0.6748, 0.8275], ["Mg", 0.8473, 0.3458, 0.9424], ["Mg", 0.3267, 0.8681, 0.9434], ["Mg", 0.0673, 0.0043, 0.7256], ["O", 0.8278, 0.6931, 0.7873]]}, "definitions": "The barrier for holes is the channel's valence edge less the insulator's, and that for electrons is the insulator's conduction edge less the channel's. By our own rule, the glass's valence edge passes over one filled level for every 20 anions, which in oxides usually puts it 0.2 to 0.7 eV under the highest, and with nitrogen can put it further. Its conduction edge passes over up to as many empty levels that are spread over fewer than ten atoms.", "run_times": ["r²SCAN and HSE06 on the channel's crystal (4 atoms): 11 s on 16 vCPUs (Intel Xeon).", "melt, quench and vibrations of the glass with PET-MAD, 6 runs (132 atoms): 1,480 to 3,333 s each on 4 vCPUs (AMD EPYC, Intel Xeon).", "r²SCAN relaxation of the glass in the DFT code, 6 runs (132 atoms): 103 to 296 s each on 16 vCPUs (AMD EPYC).", "levels of the glass in the DFT code, once with HSE06 and twice with dielectric-dependent PBE0, 6 runs (132 atoms): 271 to 443 s each on 16 vCPUs (AMD EPYC).", "melt and quench of the insulator on the channel with PET-MAD, 10 runs (309 atoms): 927 to 2,450 s each on 16 vCPUs (AMD EPYC, Intel Xeon).", "r²SCAN relaxation of the stack in the DFT code, 10 runs (399 atoms): 358 to 1,023 s each on 16 vCPUs (AMD EPYC, Intel Xeon)."]}